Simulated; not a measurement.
{"material": "amorphous In₅₀Ge₃₀Si₂₀ oxide", "nominal_atomic_percent": {"Ge": 10.91, "In": 18.18, "O": 63.64, "Si": 7.27}, "how_its_cells_were_made": "The learned potential PET-MAD-S 1.6 cooled 6 melts of about 99 atoms (starting temperature 3400 to 3800 K) at 76 to 84 K/ps, with its pressure corrected to DFT's, to 45% of their starting temperature, and then to 300 K in a few ps. VASP, in r²SCAN+rVV10 without spin, then relaxed each glass's atoms and volume at 0 K. Springs kept the hot anions from pairing. So fast a quench leaves more disorder than a real glass has, and the composition may really crystallise or unmix.", "cell": "Number 4 of 6. One cell's values scatter about the glass's.", "atoms_in_the_cell": {"Ge": 10, "In": 18, "O": 63, "Si": 8}, "structure": {"method": "A learned potential's quench, last relaxed in r²SCAN+rVV10 by our DFT code.", "cubic_cell_side_angstrom": 10.82, "positions_angstrom": {"Ge": [[9.86, 0.87, 0.31], [4.46, 10.59, 4.66], [5.23, 10.33, 7.63], [2.8, 6.3, 9.04], [8.97, 5.16, 7.74], [0.39, 10.44, 7.79], [8.29, 0.76, 8.39], [10.59, 1.0, 4.97], [7.58, 3.63, 2.85], [6.54, 4.88, 5.62]], "In": [[7.65, 0.14, 2.9], [10.67, 2.76, 7.93], [4.08, 7.69, 6.3], [9.94, 5.32, 4.82], [5.88, 3.36, 8.64], [7.34, 1.58, 5.66], [0.5, 7.41, 7.53], [1.53, 0.44, 2.23], [6.37, 0.68, 10.59], [4.78, 6.02, 3.25], [1.02, 6.59, 2.58], [8.35, 7.29, 1.88], [0.33, 3.43, 2.55], [6.73, 8.38, 4.59], [7.79, 8.44, 8.17], [10.24, 5.62, 10.47], [9.91, 8.85, 4.94], [3.13, 1.34, 9.58]], "O": [[1.66, 8.31, 0.66], [5.79, 4.74, 10.3], [1.09, 6.05, 9.16], [4.28, 8.86, 0.98], [6.47, 4.54, 3.88], [0.49, 1.14, 6.61], [8.74, 2.07, 7.17], [6.27, 10.67, 4.52], [9.63, 4.18, 9.15], [8.17, 5.37, 6.01], [3.01, 7.03, 2.33], [8.16, 8.33, 6.03], [3.96, 10.48, 6.41], [9.41, 10.28, 7.69], [0.54, 10.58, 3.91], [8.36, 9.05, 3.15], [10.78, 10.19, 0.7], [6.75, 7.37, 9.68], [5.67, 8.65, 7.43], [3.01, 6.35, 5.04], [2.73, 7.55, 7.81], [0.71, 9.29, 6.51], [4.16, 1.55, 4.61], [7.3, 5.1, 8.46], [6.5, 7.16, 2.88], [1.15, 4.9, 4.01], [6.91, 3.42, 1.28], [1.53, 0.27, 8.92], [6.2, 3.39, 6.44], [0.28, 8.86, 9.16], [8.3, 0.79, 1.03], [7.61, 2.1, 3.67], [7.26, 2.0, 9.32], [4.74, 10.8, 9.24], [10.36, 4.53, 6.76], [4.63, 8.72, 4.59], [5.59, 6.33, 5.53], [4.52, 4.94, 1.56], [3.68, 4.97, 8.3], [2.19, 2.32, 2.93], [3.6, 6.75, 10.48], [3.68, 4.09, 4.13], [9.13, 4.44, 2.96], [4.77, 2.56, 2.23], [9.35, 6.82, 8.28], [0.61, 5.04, 1.24], [10.02, 7.65, 0.45], [4.07, 2.48, 7.88], [0.02, 7.03, 5.58], [2.27, 3.99, 6.32], [9.98, 7.02, 3.24], [3.5, 10.4, 3.06], [10.5, 2.6, 4.35], [0.17, 1.83, 1.23], [3.06, 0.36, 0.73], [5.75, 0.0, 1.61], [9.82, 1.3, 9.46], [4.81, 2.51, 10.56], [1.77, 3.08, 8.77], [8.16, 5.76, 0.34], [7.63, 10.2, 9.45], [6.68, 0.43, 7.23], [9.01, 0.19, 4.93]], "Si": [[0.25, 8.77, 10.75], [6.98, 5.83, 9.99], [5.26, 3.64, 0.95], [3.18, 7.72, 0.86], [2.49, 4.85, 4.96], [3.73, 2.58, 3.43], [2.92, 3.61, 7.76], [4.21, 10.35, 1.58]]}}, "density": {"method": "The volume that VASP's r²SCAN+rVV10 gave after the learned potential's quench.", "known_error": "It was 4% from the measured density (root mean square) in 45 oxide glasses and dense films.", "g_per_cm3": 5.28}, "thermal_conductivity": {"method": "Calculated by the harmonic theory of Allen and Feldman, in r²SCAN+rVV10 without spin, by our plane-wave PAW DFT code. That relaxed the cell's atoms again at its volume, to 0.003 eV/Å, and found its force constants by perturbation theory, at 500 eV and Γ. They were interpolated to 4×4×4 wavevectors, with the long-ranged forces of the Born charges. A mode's diffusivity sums its couplings to the others by the heat flux, and we gave that sum's delta function a Gaussian's standard deviation of 1.2 meV, which is four spacings of the lower half of the modes. The modes have Bose–Einstein statistics, and the structure is frozen at every temperature. Anharmonicity, the long free paths of sound waves, any electrons' heat and a film's interfaces are left out.", "known_error": "It usually reads low, and it failed its check on films. For about 55 bulk oxide glasses at room temperature, it gave a median 0.8 of the measured value, and 0.65 to 1.1 for eight in ten. About a quarter of those were measured as diffusivities, which we multiplied by our own heat capacities. For 19 oxide and nitride films the median was 0.8 too, but that range was 0.5 to 1.6, and it predicted the changes between one laboratory's films no better than assuming none. In–Zn and In–Ga–Zn oxides read 0.45 to 0.75, and no oxide of Hf or Zr could be checked. Other temperatures are nearly unchecked, and the cold values can be much lower still, as Si₃N₄'s was at 100 K.", "at_300_k_w_per_m_k": 0.675, "along_x_y_and_z_at_300_k_w_per_m_k": [0.634, 0.679, 0.713], "by_temperature_w_per_m_k": {"100 K": 0.392, "150 K": 0.509, "200 K": 0.586, "250 K": 0.638, "300 K": 0.675, "400 K": 0.721, "500 K": 0.747, "600 K": 0.763}}, "dielectric_response": {"method": "Perturbation theory in r²SCAN+rVV10 by our DFT code, on a shifted 2×2×2 mesh, with the ions' part from the harmonic modes at Γ. One soft mode can dominate that part in a cell.", "known_error": "These weren't themselves checked against measurements. In 356 oxide cells both constants were a median 2% above those of a method in VASP, whose static constant erred by about 25% against measured oxides. That one was 1.6 to 1.8 times too high for five of nine films with much La or Zr, and only 0.4 to 0.6 of the four highest measured constants, those of Nb₂O₅, SrTa₂O₆, LaLuO₃ and a bismuth borate.", "electronic_dielectric_constant": 3.52, "static_dielectric_constant": 11.7, "mean_born_charges_e": {"Ge": 3.4, "In": 3.29, "O": -1.91, "Si": 3.39}}, "run_times": ["r²SCAN+rVV10 relaxation, perturbation theory with a field and Allen–Feldman sums in our DFT code (99 atoms): 551 s on 16 vCPUs (AMD EPYC)."]}